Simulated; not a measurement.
{"formula": "C10H20O3S2", "space_group": "P-1", "property": "band gap", "method": {"name": "HSE06, without phonons or spin–orbit coupling, but for the values that name the coupling", "program": "dft", "known_error": "In our tests on crystals of molecules or rare-gas atoms, HSE06's gap was 2 to 4.6 eV narrower than our G₀W₀'s and 3.8 narrower than one measured band gap, though 0.3 above one edge of absorption."}, "notes": ["HSE06's band edges were sought on its k-mesh, at points where the ground state's bands lie at or near their edges, and where its own levels pointed to a narrower gap. So a place that symmetry doesn't fix is usually taken from those bands, and is only rough.", "Coordinates of k are in the reciprocal axes of the conventional cell."], "structure": {"cell": {"a": 7.058, "b": 9.023, "c": 9.894, "alpha": 80.3, "beta": 86.04, "gamma": 74.28}, "sites": [["C", "2i", 0.0233, 0.1541, 0.3075], ["C", "2i", 0.0408, 0.142, 0.1554], ["C", "2i", 0.0731, 0.7123, 0.3259], ["C", "2i", 0.1983, 0.5711, 0.4121], ["C", "2i", 0.2227, 0.5933, 0.9907], ["C", "2i", 0.2241, 0.1868, 0.7887], ["C", "2i", 0.2766, 0.4951, 0.8771], ["C", "2i", 0.3899, 0.3171, 0.4025], ["C", "2i", 0.3931, 0.2305, 0.8425], ["C", "2i", 0.4138, 0.1757, 0.3338], ["H", "2i", 0.0199, 0.7251, 0.6746], ["H", "2i", 0.0428, 0.8111, 0.3831], ["H", "2i", 0.0854, 0.904, 0.6413], ["H", "2i", 0.1042, 0.0207, 0.1412], ["H", "2i", 0.0892, 0.5776, 0.0472], ["H", "2i", 0.1357, 0.2109, 0.1002], ["H", "2i", 0.1294, 0.5464, 0.5133], ["H", "2i", 0.1519, 0.7425, 0.2298], ["H", "2i", 0.1349, 0.1461, 0.8752], ["H", "2i", 0.1531, 0.516, 0.809], ["H", "2i", 0.2823, 0.0905, 0.7296], ["H", "2i", 0.3386, 0.5964, 0.4278], ["H", "2i", 0.341, 0.5599, 0.0642], ["H", "2i", 0.3629, 0.2894, 0.5133], ["H", "2i", 0.401, 0.5241, 0.8152], ["H", "2i", 0.4045, 0.2091, 0.2226], ["H", "2i", 0.4774, 0.2796, 0.7573], ["H", "2i", 0.4392, 0.9008, 0.6452], ["H", "2i", 0.4923, 0.1248, 0.8958], ["H", "2i", 0.4724, 0.646, 0.6131], ["O", "2i", 0.1052, 0.3171, 0.7046], ["O", "2i", 0.2329, 0.4402, 0.3431], ["O", "2i", 0.3326, 0.3356, 0.9391], ["S", "2i", 0.1945, 0.7985, 0.9297], ["S", "2i", 0.2505, 0.0533, 0.3962]], "relaxed_in": "r²SCAN+rVV10", "starting_structure": "a measured one from the Crystallography Open Database"}, "values": {"band_gap_eV": 5.71, "gap_type": "indirect", "valence_top_at": "zone-boundary point k = (0, 0, 0.5)", "conduction_bottom_at": "near k = (0.31, 0.3, −0.04)", "least_direct_gap_eV": 5.77, "least_direct_gap_at": "near k = (−0.08, 0.13, 0.28)", "band_gap_with_spin_orbit_eV": 5.71}, "ground_state": {"method": "r²SCAN+rVV10", "program": "dft", "energy_above_hull_meV_per_atom": 162, "band_gap_eV": 4.68, "magnetic_order": "none"}, "notes_on_the_results": {"notes": ["Spin–orbit coupling doesn't change the gap in r²SCAN on this structure, and so is taken not to change HSE06's."]}, "run_times": {"this_property": ["HSE06 single point with band energies (70 atoms, 12 k-points, bands at 9 k-points): 38 s on 32 vCPUs (Intel Xeon).", "r²SCAN single point, 2 runs (70 atoms): 12 s (18 k-points) and 29 s (72 k-points) on 16 vCPUs (Intel Xeon).", "r²SCAN single point with band energies, 3 runs (70 atoms, 18 k-points): from 10 s (bands at 30 k-points) to 45 s (bands at 76 k-points) on 16 vCPUs, summing to 72 s.", "r²SCAN+SOC single point with band energies (70 atoms, 18 k-points, with a search for the band edges over many further k-points): 39 s on 16 vCPUs (Intel Xeon).", "Together these used 61 vCPU-minutes.", "Of these, the runs added for a study of the band edges with spin–orbit coupling (methods run: r²SCAN, r²SCAN+SOC) used 41 vCPU-minutes.", "A calculation may also rest on runs that weren't added for it."]}}